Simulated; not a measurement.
{"formula": "CsRbNa2Br4", "space_group": "P2/m", "property": "Bader charges", "method": {"name": "r²SCAN+rVV10, with Bader's analysis of the density", "program": "our DFT code", "known_error": "In our tests on over 100 crystals, our DFT code's and VASP's mean charges of an element differed by 0.01 e in the median, and by about 0.3 e at most, in perchlorates, where our DFT code's match a calculation with all the electrons."}, "notes": ["A Bader charge is not an oxidation state: in a salt it's usually smaller, and in an alloy it also counts how the atoms share the space.", "Our own script averages the atoms' charges, and gives any maximum of the density on a bond between two like atoms of a non-metal or metalloid to those atoms.", "The remaining notes are on the crystal's structure and ground state.", "The gap of a halide in r²SCAN+rVV10 is typically 25 to 35% too narrow, by our tests."], "values": {"mean_charges_e": {"Cs": 0.81, "Rb": 0.83, "Na": 0.88, "Br": -0.85}, "mean_basin_volumes_Å3": {"Cs": 38.0, "Rb": 29.4, "Na": 10.2, "Br": 45.2}}, "structure": {"cell": {"a": 7.78, "b": 4.477, "c": 8.156, "beta": 108.45}, "sites": [["Cs", "1a", 0, 0, 0], ["Rb", "1e", 0.5, 0.5, 0], ["Na", "1f", 0, 0.5, 0.5], ["Na", "1g", 0.5, 0, 0.5], ["Br", "2m", 0.243, 0, 0.7076], ["Br", "2n", 0.2731, 0.5, 0.2986]], "relaxed_in": "r²SCAN+rVV10", "starting_structure": "a calculated one from the Alexandria database"}, "ground_state": {"method": "r²SCAN+rVV10", "program": "our DFT code", "energy_above_hull_meV_per_atom": 52, "magnetic_order": "none"}, "run_times": {"this_property": ["Our DFT code, r²SCAN+rVV10 single point with Bader charges (8 atoms, 144 k-points): 25 s on 4 vCPUs (Intel Xeon)."]}}